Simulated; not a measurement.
{"film": "amorphous In–Ga–Zn oxide (In:Ga:Zn = 2:1:2)", "defect": "one H in an oxygen vacancy", "series": "Single H atoms in oxygen vacancies in amorphous In–Ga–Zn oxide (In:Ga:Zn = 2:1:2), from site to site", "method": "Plane-wave PAW DFT in our DFT code, at the one k-point (¼, ¼, ¼) and at the film's own fixed lattice. r²SCAN found the structures, with the middle of a smooth cutoff at 330 eV in the searches and then at 540 eV. HSE06, DD-PBE0 and HISS are single points at those structures, at 510 eV. DD-PBE0 has 1/ε∞ = 0.265 of exact exchange, by the film's calculated ε∞, and HISS is a double range-separated hybrid. An even number of electrons was relaxed without spin, and then tested for a lower magnetic state in r²SCAN, but in the hybrids only at saddles with a narrow gap. \"HSE06, relaxed\" is no single point, but has each structure converged again in HSE06. At each charge DFT relaxed starting structures about the site, and for a full shell that stayed there a learned potential proposed more. The lowest form at the site was taken, which needn't be the lowest in the cell. Where hops were searched, it then settled, step by step, into any lower minimum that it reaches with its electrons kept, either over less than 0.2 eV or, if that minimum is no hop away, by a way no higher than its lowest hop. Values are for the settled form unless they say otherwise. Only forms with the H on metal were searched, and a hydroxyl beside trapped electrons may lie lower. Further electrons count as the defect's if a metal within 4.2 Å of the H has a good share of them, so their trap may be a new bond beside it. Some starts at −1 moved metals or an O by 1 to 3 Å to make room for one, and how fast such a form arises is unknown. The learned potential followed up only the first round of those starts, and only where that gave a new or lower form. A formation energy has the Fermi level at the conduction edge, counts O from ½O₂ and H from ½H₂ at rest, and has Kumagai and Oba's correction for a charge's images. A level (q/q′) is the Fermi level at which those charges tie. Levels are counted from the same method's conduction edge in the perfect cell, with its atoms at rest, so a negative one is in the gap and a positive one in the band. That edge is at Γ, from a 2×2×2 mesh. Electrons that spread over more than a quarter of the atoms are the band's, and give no value. Atoms' shares and charges, lengths and harmonic wavenumbers are r²SCAN's. A free energy adds the ideal gas and three modes for each atom that comes or goes, and no other change in the film's vibrations or edges. To see whether the glass itself had relaxed, each full shell's form was undone, with any missing O put back in the best of up to 25 holes. A form one hop away wasn't, and may include such a gain. It's the end of one of the lowest few hops, and others may end lower. In, Ga and Zn count as bonded to O within 2.65, 2.35 and 2.5 Å, and to H within 2.45, 2.2 and 2.25. A bond to O is broken or made if it passes that by 0.15 Å on both sides. Coordinates are in Å from the O, the vacant site, the H or the middle of two H.", "film's_making": "The film is modelled by 7 cubic, periodic and stoichiometric cells of 161 atoms, with no surface and no hydrogen of their own. A learned potential cooled each from a melt, at 10 K/ps from 1,900 to 700 K, at no pressure. 1 more of this film's cells was dropped for beginning to crystallise. r²SCAN relaxed the cells to zero pressure, though a cube keeps a shear stress of about 1 GPa, and aged them: it put a vacancy (neutral, and +2) or a proton at each O, or a hydride beside each metal atom, relaxed, undid that and relaxed again, and kept any form that was over 0.04 eV lower with no O–O or metal–metal bond. A wider search can still find lower ones. A sputtered or ALD film isn't made so, and its structure may differ.", "known_errors": "At 34 sites r²SCAN's search was repeated with twice the effort and another seed. Of their 60 forms, 49 kept their energy within 0.05 eV. Seven came out lower, by up to 0.4 eV (about 30% of r²SCAN's gap), and four higher, by up to 0.75. Forms in five compositions were relaxed again in cells eight times as large, in r²SCAN at the lower cutoff and with no new search. Some bare vacancies then gave their electrons to the band, and fell by 0.4 to 1.5 eV (30% of r²SCAN's gap or more), so the small cell can hold forms that a film wouldn't. They were all three neutral ones whose filled level lay within 0.3 eV of the conduction edge, three of 13 from there to 0.7, and seven of nine at +1 within 0.6, but none of 13 deeper forms. With electrons kept at the defect, 39 levels moved by 0.05 eV (root mean square; 4% of that gap), and 81 formation energies by 0.06, but 20 others, in which more than five atoms move over 0.5 Å, by 0.18 (15%). At the same structures, 16 r²SCAN levels differed in VASP by 0.04 eV, and 40 formation energies by 0.07 (root mean squares; 3 and 5% of the gap). From each method's conduction edge, 29 levels lay on average 0.57 eV higher in r²SCAN than in the RPA with G₀W₀'s edge, and 0.40 higher in HSE06 (19 and 14% of G₀W₀'s gap). DD-PBE0's and HISS's differed from the RPA's by 2 and 5% of it (root mean squares), though their gaps are 17% wider. Those tests were made before starts that rearrange the film were added at −1. With about twice the starts, that form's energy then stayed within 0.05 eV at 11 of 16 sites, fell at two, by up to 0.7 eV (about half of r²SCAN's gap), and rose at three, by up to 0.5. In cells eight times as large, 20 forms with two electrons trapped beside one H were relaxed again too. Five of the nine whose filled level lay over r²SCAN's conduction edge or within 0.3 eV of it gave them to the band, but none of 11 deeper ones. With their electrons kept, their levels moved by 0.05 eV (root mean square; 3% of r²SCAN's gap). ", "lab_check": "We found no measured thermodynamic level or formation energy of this defect in an amorphous film, so those and their trends with composition are unchecked. In crystalline ZnO, r²SCAN makes H on an O site a shallow donor, as is observed. Five of hydrogen's harmonic wavenumbers in crystalline ZnO and In₂O₃ were 5.3% from measured ones in r²SCAN (root mean square, with the stretches' anharmonicity taken out), which just misses our bar of 5%. This defect's two were 8% low and 5% high. HSE06's gap of amorphous InGaZnO₄ is 21% under measured ones, and DD-PBE0's and HISS's are 8 to 9% over.", "cell": {"atoms": "In28 Ga14 Zn28 O91", "side_Å": 12.69, "film's_density_g/cm³": 6.03}, "site": "cell 7, site 71 (In2Ga), an O that was chosen at random, apart from its cell's others", "that_O_in_the_perfect_film": {"its_metals_(and_how_many_O_each_has)": "Ga at 1.90 Å (5 O), In at 2.04 Å (4 O), In at 2.11 Å (6 O)", "Bader_charge_e": -1.29, "electron's_potential_energy_over_the_mean_at_O_eV": 0.12, "atoms_within_3.5_Å_xyz": "O 0.00 0.00 0.00; Ga -1.64 -0.94 0.13; In -0.26 2.02 -0.21; In 1.23 -1.06 1.34; O -0.58 -2.31 1.22; O -2.41 -0.01 -1.37; O -2.43 -0.19 1.74; O 1.87 -2.56 -0.48; O 1.48 2.56 -1.24; O 0.84 2.73 1.50; Ga 1.24 -2.12 -2.17; O 3.17 -0.44 1.03; Zn -1.46 -0.87 -2.92; O 0.52 -0.43 3.31; O -0.52 -2.43 -2.33; O -2.16 2.64 0.24; O 2.55 -0.69 -2.18; O -0.08 0.41 -3.40"}, "cell's_gap_eV": {"r²SCAN": 1.11, "HSE06": 2.23, "DD-PBE0": 3.07, "HISS": 3.14, "HSE06, relaxed": 2.27}, "calculated_static_permittivity_in_the_correction": 13.2, "charges": [{"charge": "+1", "starting_structures": "26", "hydrogen_is": "H on metal", "hydrogen": [{"nearest_O_Å": 2.63, "its_metals": "In at 1.81 Å (5 O), In at 1.94 Å (4 O)", "Bader_charge_e": -0.45}], "from_the_chosen_site_Å": 0.81, "film's_change": {"furthest_move": "Zn by 1.06 Å", "move_over_0.5_Å": "2 Zn, 4 O and 2 In", "bonds_broken": "2 In–O and 3 Zn–O", "bonds_made": "3 In–O and 2 Zn–O"}, "atoms_within_3.5_Å_xyz": "H 0.00 0.00 0.00; In 0.67 -1.36 0.99; In -0.97 1.60 -0.51; O -2.27 0.13 -1.33; O 0.16 2.43 1.13; Ga -2.43 -1.29 -0.19; O -1.23 -2.43 0.76; O 0.73 2.22 -1.62; O 2.71 -0.95 0.86; O -0.10 -0.76 2.99; O 1.24 -2.80 -0.75; O 1.92 -0.89 -2.41; Zn 1.78 0.98 -2.72; O -3.08 -0.45 1.40", "H's_wavenumbers_cm⁻¹": [1733, 634, 540], "formation_energy_eV": {"r²SCAN": 2.41, "HSE06": 2.28, "DD-PBE0": 2.63, "HISS": 2.68, "HSE06, relaxed": 2.26}, "of_which_the_images'_correction_in_r²SCAN_eV": 0.06, "a_lower_form_one_hop_away": {"hop": "from H on metal to a hydroxyl", "barrier_in_r²SCAN_eV": 1.34, "formation_energy_eV": {"r²SCAN": 2.01, "HSE06": 1.84, "DD-PBE0": 2.22, "HISS": 2.41, "HSE06, relaxed": 1.88}}, "to_add_for_a_free_energy_eV": {"note": "Those two gases can't be in equilibrium together. In H₂, water sets a far lower potential for O, which wasn't calculated."}}, {"charge": "0", "starting_structures": "10, of which 5 gave electrons to the conduction band", "hydrogen_is": "H on metal", "hydrogen": [{"nearest_O_Å": 2.563, "its_metals": "Ga at 1.68 Å (4 O), Ga at 1.89 Å (4 O)", "Bader_charge_e": -0.46}], "trapped_electrons": {"of_the_highest_filled_level": "In with 3 O has 32% (and gains 0.52 e)"}, "from_the_chosen_site_Å": 1.52, "film's_change": {"furthest_move": "In by 1.41 Å", "move_over_0.5_Å": "3 In, 2 Zn, 4 O and 1 Ga", "bonds_broken": "3 In–O and 4 Zn–O", "bonds_made": "4 In–O and 2 Zn–O"}, "trapped_electrons'_Kohn–Sham_level_eV": {"r²SCAN": -0.15, "HSE06": -0.68, "DD-PBE0": -1.45, "HISS": -1.25, "HSE06, relaxed": -0.64}, "formation_energy_eV": {"r²SCAN": 4.57, "HSE06": 4.46, "DD-PBE0": 4.49, "HISS": 4.73, "HSE06, relaxed": 4.46}}, {"charge": "−1", "starting_structures": "65, of which 44 gave electrons to the conduction band, 1 went to another place or bonding and 2 trapped their charge elsewhere in the film", "hydrogen_is": "H on metal", "hydrogen": [{"nearest_O_Å": 2.453, "its_metals": "Ga at 1.71 Å (4 O), Ga at 1.87 Å (4 O)", "Bader_charge_e": -0.49}], "trapped_electrons": {"of_the_highest_filled_level": "In with 3 O has 28% (and gains 0.87 e), Ga with 4 O has 8% (and gains 0.31 e)", "closest_of_those_metals": "In–Ga at 2.73 Å, against 3.29 in the perfect film"}, "from_the_chosen_site_Å": 1.72, "film's_change": {"furthest_move": "Zn by 1.10 Å", "move_over_0.5_Å": "2 Zn, 3 In and 2 O", "bonds_broken": "3 In–O and 3 Zn–O", "bonds_made": "4 In–O and 2 Zn–O"}, "atoms_within_3.5_Å_xyz": "H 0.00 0.00 0.00; Ga 1.11 -0.86 -0.97; Ga -1.33 0.38 1.26; Zn -1.43 0.18 -1.80; O -0.49 -1.59 -1.80; O -0.34 -0.71 2.53; O -2.39 1.14 -0.25; O 2.08 -1.66 0.40; O 2.45 0.64 -0.99; O -2.44 -1.17 0.78; O -0.27 1.63 -2.30; In -0.16 2.84 1.39; In -1.69 -2.90 -0.34", "H's_wavenumbers_cm⁻¹": [1473, 864, 753], "trapped_electrons'_Kohn–Sham_level_eV": {"r²SCAN": -0.24, "HSE06": -0.82, "DD-PBE0": -1.58, "HISS": -1.34, "HSE06, relaxed": -0.85}, "formation_energy_eV": {"r²SCAN": 4.76, "HSE06": 4.38, "DD-PBE0": 4.05, "HISS": 4.39, "HSE06, relaxed": 4.32}, "of_which_the_images'_correction_in_r²SCAN_eV": 0.05, "to_add_for_a_free_energy_eV": {"note": "Those two gases can't be in equilibrium together. In H₂, water sets a far lower potential for O, which wasn't calculated."}}], "level_(+1/−1)_from_the_conduction_edge_eV": {"r²SCAN": 1.18, "HSE06": 1.05, "DD-PBE0": 0.71, "HISS": 0.86, "HSE06, relaxed": 1.03}, "that_level_with_the_lower_forms_one_hop_away_eV": {"r²SCAN": 1.37, "HSE06": 1.27, "DD-PBE0": 0.92, "HISS": 0.99, "HSE06, relaxed": 1.22}, "stable_charge_at_the_conduction_edge,_before_any_hop": {"r²SCAN": "+1", "HSE06": "+1", "DD-PBE0": "+1", "HISS": "+1", "HSE06, relaxed": "+1"}, "those_methods_agree_on_it": true, "formation_energy_of_this_site's_vacancy_with_no_H,_before_any_settling_elsewhere,_by_charge_eV": {"+2": {"r²SCAN": 2.47, "HSE06": 2.51, "DD-PBE0": 3.24, "HISS": 3.37, "HSE06, relaxed": 2.5}, "0": {"r²SCAN": 2.98, "HSE06": 2.77, "DD-PBE0": 2.8, "HISS": 3.17, "HSE06, relaxed": 2.77}}, "energy_of_filling_it_from_H₂,_for_each_H,_with_electrons_at_the_conduction_edge_eV": {"from charge 0 to +1": {"r²SCAN": -0.57, "HSE06": -0.48, "DD-PBE0": -0.17, "HISS": -0.49, "HSE06, relaxed": -0.51}, "from charge +2 to +1": {"r²SCAN": -0.07, "HSE06": -0.23, "DD-PBE0": -0.6, "HISS": -0.69, "HSE06, relaxed": -0.24}}, "notes": ["At charge +1, the film doesn't go back once the defect is undone, but in r²SCAN stays 0.15 eV over where it began.", "At charge 0, in r²SCAN, the highest filled level lies over the conduction edge or within 0.6 eV of it, so in a larger cell the band may take its electrons.", "At charge −1, in r²SCAN, the highest filled level lies over the conduction edge or within 0.3 eV of it, so in a larger cell the band may take its electrons.", "At charge −1, a start whose charge was trapped further off, and so doesn't count as this defect's, lay 0.5 eV lower in the search."], "note_on_the_runs": "A run of rough relaxations has up to four, with the time of all and the steps of the longest.", "run_times": ["rough r²SCAN relaxations of a search, in our DFT code, 25 runs (161 atoms): 38 to 688 s each on 8 vCPUs (AMD EPYC, Intel Xeon).", "relaxations with a learned potential, and not DFT, 2 runs (161 atoms): 6 to 11 s each on one shared H100.", "rough r²SCAN relaxations of a search, in our DFT code, 32 runs (161 atoms): 150 to 1,535 s each on 4 vCPUs (AMD EPYC, Intel Xeon).", "r²SCAN relaxation and single point, in our DFT code, 5 runs (161 atoms): 152 to 1,876 s each on 8 vCPUs (AMD EPYC, Intel Xeon).", "single points in HSE06, DD-PBE0, HISS, with the search for lower states, in our DFT code, 2 runs (161 atoms): 36 to 41 s each on one H200.", "HSE06 relaxation and single point, in our DFT code, 2 runs (161 atoms): 20 s each on one H200.", "r²SCAN force constants by finite differences, in our DFT code, 3 runs (161 atoms): 145 to 529 s each on 8 vCPUs (AMD EPYC, Intel Xeon).", "single points in HSE06, DD-PBE0, HISS, with the search for lower states, in our DFT code, 2 runs (161 atoms): 53 to 153 s each on one H100.", "HSE06 relaxation and single point, in our DFT code, 2 runs (161 atoms): 33 to 56 s each on one H100.", "the molecule O₂ in each method, in our DFT code (2 atoms): 48 s on one H200.", "the molecule H₂ in each method, in our DFT code (2 atoms): 104 s on one H200.", "rough r²SCAN relaxations of a search, in our DFT code (161 atoms): 15 s on one H100.", "r²SCAN relaxation and single point, in our DFT code (161 atoms): 20 s on one H200.", "single points in r²SCAN, HSE06, DD-PBE0, HISS, with the search for lower states, in our DFT code (161 atoms): 128 s on one H200.", "single points in HSE06, with the search for lower states, in our DFT code (161 atoms): 36 s on one H200."]}